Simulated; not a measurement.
{"formula": "Ga7Al5", "space_group": "C2/m", "property": "orbital make-up of the electronic states", "method": {"name": "r²SCAN, with Löwdin's projections of the states", "program": "our DFT code", "known_error": "In our tests on 61 crystals, our DFT code and VASP agreed within 0.05 eV on a centre and 1 point on a share nine times in ten, but another choice of orbitals often changes a share by 10 to 60% of itself, and typically moves a centre by 0.1 eV, or by 0.3 for an early metal's d and 0.7 for a metal's p."}, "notes": ["Our DFT code projects the states on free atoms' orbitals, made orthogonal by Löwdin's method, and our own script averages over energy, so counts and shares are approximate.", "A shell's centre is the mean energy of the middle 80% of its filled states, over all its element's atoms, and its marks are the means around their 10% and 90% points. Its count includes its share of the bonds, so a formally empty shell has one too.", "Energies are from the Fermi level, and states are counted down to −17 eV. A shell may have gaps between its marks, so its centre is a mean and needn't be a level. Weight in a distant band can pull a mark far out, and the centre too.", "Densities of states are of both spins, and are converged to about 5%, except beside narrow peaks and in dips. Those at the Fermi level are averaged over about 0.1 eV, so beside a steep edge they take in its tail.", "The rest of the states lies in shells that aren't named, such as most elements' outer s, or in no orbital, as between the atoms."], "structure": {"cell": {"a": 14.628, "b": 2.92, "c": 10.545, "beta": 116.11}, "sites": [["Ga", "2a", 0, 0, 0], ["Ga", "4i", 0.1405, 0, 0.7575], ["Ga", "4i", 0.167, 0, 0.5084], ["Ga", "4i", 0.4704, 0, 0.7487], ["Al", "2d", 0, 0.5, 0.5], ["Al", "4i", 0.1924, 0, 0.2513], ["Al", "4i", 0.3325, 0, 0.9955]], "relaxed_in": "r²SCAN", "starting_structure": "a calculated one from the Alexandria database"}, "values": {"filled_shells": {"Ga 4s": {"electrons_per_atom": 1.2, "centre_eV": -5.4, "lower_mark_eV": -10.4, "upper_mark_eV": -1.0}, "Ga 4p": {"electrons_per_atom": 1.9, "centre_eV": -4.56, "lower_mark_eV": -9.5, "upper_mark_eV": -0.8}, "Al 3p": {"electrons_per_atom": 1.9, "centre_eV": -4.75, "lower_mark_eV": -9.7, "upper_mark_eV": -0.9}}, "states_at_the_fermi_level_per_eV_per_atom": 0.37, "mean_states_per_eV_per_atom_in_ranges_from_the_fermi_level": {"−1.5 to 0 eV": 0.35, "−0.3 to 0 eV": 0.36, "0 to 0.3 eV": 0.38, "0 to 1.5 eV": 0.39}, "shares_at_the_fermi_level_percent": {"Ga 4p": 38, "Al 3p": 25, "Ga 4s": 19, "the rest": 18}, "states_at_the_fermi_level_per_eV_per_atom_of_its_element": {"Ga 4s": 0.12, "Ga 4p": 0.24, "Al 3p": 0.22}}, "ground_state": {"method": "r²SCAN", "program": "our DFT code", "energy_above_hull_meV_per_atom": 113, "magnetic_order": "none"}, "notes_on_the_results": {"notes": ["Within 1.5 eV of the Fermi level the density of states, per eV and atom and averaged over about 0.1 eV, is highest (0.40) at +0.70 eV. Within 1.5 eV of the Fermi level it is lowest (0.33) at the lower end of that range."]}, "run_times": {"this_property": ["Our DFT code, r²SCAN single point with density of states (12 atoms, 13×13×13 k-mesh, 23×23×23 k-mesh for the density of states): 4.1 min on 16 vCPUs (AMD EPYC)."]}}